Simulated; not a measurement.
{"formula": "Zr5RuRh4", "space_group": "P4/mmm", "property": "relaxed structure and formation energy", "method": {"name": "r²SCAN", "program": "dft", "known_error": "On alloys and other crystals with few anions or none in our tests, it missed measured formation enthalpies by 0.05 eV per atom and volumes by 1.5% on average. Its competing phases and elements may have used any of our builds. Put on one zero, their energies agreed within 0.13 meV per atom in nine of ten, but about one magnetic run in fifty ended in another state."}, "notes": ["A learned potential took the relaxation's first steps, and DFT finished it. No distortion of lower symmetry was looked for, except any that an order of spins or orbitals brings, so the crystal may be unstable against one.", "The hull is built from a list of measured and predicted phases of these elements, in the same method. Most of those were relaxed by a learned potential and then loosely by DFT, which in a few left the potential's cell as it was.", "In our tests the cohesive energies of 22 transition metals missed by 0.4 eV per atom on average, and a compound carries its elements' errors in proportion.", "The states at the Fermi level are averaged over about 0.1 eV.", "A label such as Zr1 counts that element's sites, in the structure's order.", "The formation energy is relative to ω-Zr (lower in r²SCAN than its usual form), hcp Ru and fcc Rh.", "Our list of phases has no other structure of this formula, so none was compared."], "structure": {"cell": {"a": 3.254, "c": 16.61}, "sites": [["Zr", "1a", 0, 0, 0], ["Zr", "2g", 0, 0, 0.2006], ["Zr", "2g", 0, 0, 0.4013], ["Ru", "1d", 0.5, 0.5, 0.5], ["Rh", "2h", 0.5, 0.5, 0.1012], ["Rh", "2h", 0.5, 0.5, 0.3017]], "relaxed_in": "r²SCAN", "before_relaxation": {"source": "a calculated one from the Alexandria database", "space_group": "P4/mmm", "cell": {"a": 3.291, "c": 16.519}, "sites": [["Zr", "1a", 0, 0, 0], ["Zr", "2g", 0, 0, 0.2], ["Zr", "2g", 0, 0, 0.4008], ["Ru", "1d", 0.5, 0.5, 0.5], ["Rh", "2h", 0.5, 0.5, 0.1005], ["Rh", "2h", 0.5, 0.5, 0.3012]]}}, "values": {"formation_energy_eV_per_atom": -0.779, "energy_above_hull_meV_per_atom": 62, "cohesive_energy_eV_per_atom": 6.43, "band_gap_eV": 0.0, "states_at_fermi_level_per_eV_per_atom": 0.84, "unenhanced_sommerfeld_coefficient_mJ_per_K2_per_mol_of_atoms": 1.99, "density_g_per_cm3": 9.15, "volume_Å3_per_atom": 17.59, "magnetic_order": "none", "dimensions_of_bonding": 3, "is_polar": false, "nearest_neighbours_Å": {"Zr–Ru": 2.82, "Zr–Rh": 2.83}, "neighbours": {"Zr1": "8 Rh at 2.85 Å and 6 Zr (4 at 3.25 and 2 at 3.33 Å)", "Zr2": "8 Rh (4 at 2.83 and 4 at 2.85 Å) and 6 Zr (4 at 3.25 and 2 at 3.33 Å)", "Zr3": "4 Ru at 2.82 Å, 4 Rh at 2.83 Å and 6 Zr (4 at 3.25, 1 at 3.28 and 1 at 3.33 Å)", "Ru": "8 Zr at 2.82 Å, 4 Ru at 3.25 Å and 2 Rh at 3.29 Å", "Rh1": "8 Zr (4 at 2.83 and 4 at 2.85 Å) and 6 Rh (4 at 3.25, 1 at 3.33 and 1 at 3.36 Å)", "Rh2": "8 Zr (4 at 2.83 and 4 at 2.85 Å), 5 Rh (4 at 3.25 and 1 at 3.33 Å) and 1 Ru at 3.29 Å"}, "lowest_mixture_of_other_formulas": [{"formula": "ZrRh", "space_group": "Pnma", "share_of_atoms": 0.8, "formation_energy_eV_per_atom": -0.871, "structure_is_from": "the Materials Project"}, {"formula": "ZrRu", "space_group": "Pm-3m", "share_of_atoms": 0.2, "formation_energy_eV_per_atom": -0.72, "structure_is_from": "the Materials Project"}], "energy_above_that_mixture_meV_per_atom": 62}, "notes_on_the_results": {"notes": ["No lower state came from starting with parallel or opposed spins. The first, coarse run had moments, which died in the relaxation."]}, "run_times": {"relaxation_and_ground_state": ["The learned potential PET-MAD, first guess at the structure, which DFT may not use (10 atoms): 12 s on 4 vCPUs (Intel Xeon).", "r²SCAN single point, 18 runs (10 atoms): from 10 s (256 k-points, light settings) to 40 s (256 k-points, spin-polarised, light settings) on 4 vCPUs, summing to 7.5 min.", "r²SCAN single point, 2 runs (20 atoms, 128 k-points, spin-polarised, light settings): 10 to 14 s each on 16 vCPUs (AMD EPYC).", "r²SCAN relaxation, 3 runs (10 atoms, 6 steps): from 11 s to 17 s (both of those: 256 k-points, spin-polarised) on 16 vCPUs, summing to 44 s.", "r²SCAN single point with band energies (10 atoms, 288 k-points, bands at 141 k-points): 13 s on 16 vCPUs (AMD EPYC).", "Together these used 52 vCPU-minutes."]}}